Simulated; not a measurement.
{"film": "Mo", "face": "Mo(110)", "precursor": "Mo(N(CH3)2)4", "co_reactants": ["(CH3)3CNH2"], "about": "A calculated cycle of thermal atomic layer deposition (ALD), in growth on one face of the film itself, so it says nothing of nucleation on another material. Its values are calculated, and use a measurement only where they say so. The precursor and the process may never have been tried, and volatility wasn't calculated. * marks an adsorbed species, (g) a gas and (s) a solid. Formulas show which atoms are joined, and no multiple bonds.", "caveat": "In rev-vdW-DF2's tests of this slab with Cl, CO and an adatom, a finer k-mesh than the energies' moved an energy of adsorption by up to 0.03 eV (1.5%), a wider cell (where the site was the same) by 0.02 eV (0.8%), and more held layers by 0.02 eV (0.9%), where the percentages are of those energies' mean size.", "series": ["Thermal ALD on Mo(110) with (CH3)3CNH2, in which the metal's precursor changes", "Thermal ALD on Mo(110) from Mo(N(CH3)2)4, in which the co-reactant changes", "Thermal ALD from Mo(N(CH3)2)4 and (CH3)3CNH2, in which the film or its face changes"], "conditions": "Mo(N(CH3)2)4 at 10 Pa for 2 s, then (CH3)3CNH2 at 100 Pa for 10 s, each followed by 5 s in vacuum.", "method": {"slab": "The slab was cut from the crystal at rev-vdW-DF2's lattice (a = 3.149 Å), and is 6.7 Å thick, with its lowest 50% of atoms held.", "dft": "Plane-wave PAW DFT in our DFT code. Each adsorbed fragment and each step was calculated alone on a slab about 11 to 14 Å wide. Learned potentials proposed poses and paths, and rev-vdW-DF2 gave the structures and the adsorbates' harmonic vibrations. r²SCAN+rVV10, optB88-vdW and RPBE are single points on those. optB88-vdW is close kin to rev-vdW-DF2, so their agreement shows little. RPBE has no dispersion, and can leave a molecule unbound on those structures, which acts as a false barrier to its landing, so its kinetics means little for bulky precursors.", "network": "The steps were listed by rule: the loss of each ligand, the scissions of small fragments, chosen transfers of H and of ligands, and the ways to volatile products. A step outside that list may be faster. A metal complex or silane that any of our cycles doses is taken only in the pose in which it lands, even where a step makes it on the face. Some have a form that is lower by 0.2 to about 2 eV, so such a step can be far too slow. A larger ligand breaks down only by the one or two routes that a rough search with the learned potential PET-MAD found easiest, and takes H in one order. That choice matters: for one Ru precursor, adding other cycles' carbon fragments cut the growth 7 to 600 times, and the precursor's own deposition thousands of times.", "rates": "Harmonic transition-state theory, on the adsorbates' own modes less a saddle's lowest, with those under 50 cm⁻¹ raised to that, and ideal gases with their full entropy. There's no tunnelling, and equivalent paths count once. Diffusion and a molecule's landing in its adsorbed state are assumed to have no barrier. An atom joins or leaves a solid, with no barrier, as a bare adatom. On a flat face a lone one usually lies well above the solid, so the last ligand may leave more easily at a real step or island. A metal atom can also do so with one of the face's O, as at a kink, and in a further run with one halogen. Either can give etching, which may or may not be real. Where DFT's layers of a compound film's own elements, or of Al or Zn, gather into islands, atoms also pass straight between those and the solids, which can speed etching as well as growth, though a step's values are a lone adatom's. Other atoms first have to leave theirs.", "simulation": "Our own mean-field rate equations, with 15 sites a nm² and nothing fitted to measurements, ran from the clean face for up to 100 cycles. Residues can go on building up for thousands, so even a growth that isn't marked as still changing may later fall, or stop. By-products never return, one with a metal, Si or B but no C or H leaves no faster than its vapour pressure in that functional allows (where it isn't also a reactant, and the calculated solids and 100 Pa of O2 can make it up; RPBE's is often many powers of ten above the others', and can give false etching), and the face keeps its structure. In a cycle, residues stay on top and block the face, and a solid that their chemical potentials favour is only noted. The precursor was also run by itself, on the steps that all its cycles on this face share, and once more with its metal's carbides, nitrides, oxides and phosphides free to grow and one atomic layer of the film within reach. Any carbon of its own can also become graphite, with no barrier, in a third such run, and in no other. In those three its own O, and its N except on a nitride, are crowded as its other fragments are. No other solid has a surface of its own, so the model can miss the growth of an oxide that ends a real window. The cycles ended sooner only where they repeated exactly, or were very slow to integrate. Any others are marked as still changing if their deposit varied by over 5% plus 0.005 atoms a nm² in the last 30, unless they swing. A swing's mean can depend on the time steps. Bare foreign adatoms that are under 1e-20 a site name no solid, unless the face also holds islands of them, or bare carbon chains.", "crowding": "A fragment's binding weakens as in DFT's layers of it, or of one with the same two or more atoms other than H, and steeply beyond the densest, which a small cell can make too sharp for a large ligand. Any other, and NH3, is raised by the layer's spreading pressure times its van der Waals footprint, and if it's volatile by at most its binding. Any attraction in DFT's layers is left out, unless single atoms gather into islands. A gas with a calculated vapour pressure counts as volatile above 1e-4 Pa, a sharp switch that can itself start or stop the growth. Only this cycle's own layers lend their curves, so another cycle on this face may crowd the same fragment differently. A molecule that may lie on top of the layer takes almost no room, so one that evaporates slowly can pile up past a layer. A metal complex's saddle is raised as its reactants are, and any other by the mean of its two sides. There are no hydrogen bonds between unlike species, so NH3 and H2O are hindered too much. In 5678 of our rev-vdW-DF2 calculations of a fragment or a saddle in a layer of another, made after this rule was chosen, the mean rise was 0.52 eV, and 0.80 eV by this rule, whose mean error was 0.50 eV (77% of the rises' mean size). 40% of those layers were of O, CO, Cl or F, and 75% on pure metals. A full layer can jam, since a step's products need their whole size in it, which can give a false lack of growth. Growth can be very sensitive to those sizes: making one residue 7% smaller cut one cycle's a hundredfold, and giving fragments that differ only in H their own sizes, in place of one, moved some onsets by over 200 K, in several functionals alike. The model also assumes that H crowds only H, that bare metal atoms crowd only each other, that a co-reactant's own O, N, halogen, Si, B, Al or Zn species crowd only each other (but for O beside a halide or oxide precursor), and that all the rest crowd each other. In DFT's layers those groups do crowd each other. The assumption stands in for a real layer's defects and for reactions on top of it, so the groups' amounts can add up to more than a real face holds. One further run has a single group. Where a layer was calculated in two cells, and its lone fragment binds more strongly in the wider one than in the narrower, that gain is left out, as is any smaller repulsion."}, "checks_against_measurements": ["This model missed our pass mark against published processes (70% of each outcome right, and temperatures within 50 K, better than guessing their median and 75% in order). So did an earlier version, whose cases guided its changes. It ran at its own doses, on flat faces, and is fitted to no case, but wasn't built blind to any. Growth counted, self-limited or not, at any temperature that the paper tried, unless one foreign solid stayed favoured. The figures are rev-vdW-DF2's. Its new cases are too few for a pass. Of 6 processes that grew the metal, it grew it in 3, but all of those are just old cases with one more dose. In 6 that grew an oxide or a nitride, it grew no metal, but nothing else either. For 7 precursors, its temperatures of decomposition were a mean 219 K from the published ones (42% of the absolute temperature; +162 K with its sign), or 120 K (23%; +40 K) if their carbon can become graphite, against 85 K for guessing their median. Many of the published ones are only upper bounds, and one is disputed. On the old cases, which are no test of the changes, it grew the metal in 19 of the 24 that did (RPBE in 4, and rev-vdW-DF2 in 2 if every adsorbate crowds every other), and wrongly in 3 of the 11 that didn't. It was off by 78 K (16%; +58 K) in 18 lowest reported temperatures of growth, against 47 K for guessing, and by 267 K (50%; +255 K) in 8 of decomposition, or 126 K (24%; +37 K) with graphite, against 86 K. Temperatures outside 50 to 650 °C count as those ends, and without graphite 9 of the 15 precursors didn't decompose below 650 °C. Most of the processes that grew the metal burn the ligands of Ru, Rh or Ir, and none confirms the model's growth from a chloride, or of a silicide or an aluminide.", "Against the tabulated enthalpies of 26 whole reactions of 12 precursors (halides, carbonyls and RuO₄), for each molecule of precursor, the mean absolute error was 1.57 eV (47% of the mean size) in rev-vdW-DF2, 1.59 (47%) in r²SCAN+rVV10, 1.94 (57%) in optB88-vdW and 1.76 (52%) in RPBE. Every one was too far uphill in every method, so the methods' spread doesn't show this error. VASP repeated three of them in all but RPBE, and was a further 0.05 to 0.36 eV uphill (2% to 13% of the error). In rev-vdW-DF2, 93 differences between them of over 0.3 eV (5.1 on average) were 15% off, and 95% had the right sign. So rev-vdW-DF2 missed our pass mark (0.5 eV and 15%). For 3 that burn two precursors' ligands, the mean absolute error was 5.53 eV (8.9% of the mean size) in rev-vdW-DF2, 4.46 (7.1%) in r²SCAN+rVV10, 5.67 (9.1%) in optB88-vdW and 4.88 (7.8%) in RPBE. So rev-vdW-DF2 missed our pass mark (the same).", "Against 15 barriers of small molecules on Ru, Rh, Ir and NiAl, derived from measurements (three are those of functionals that match molecular beams, one of them RPBE), the mean absolute error was 0.41 eV (46% of the mean size) in rev-vdW-DF2, 0.50 (55%) in r²SCAN+rVV10, 0.35 (39%) in optB88-vdW and 0.16 (18%) in RPBE. On average rev-vdW-DF2 put the 7 from the gas 0.56 eV (77%) too low, the 5 splittings on the surface 0.29 eV (31%) too low and the 3 recombinations 0.28 eV (22%) too high. In rev-vdW-DF2, 29 differences between them of over 0.2 eV (0.87 on average) were 58% off, and 86% had the right sign. So rev-vdW-DF2 missed our pass mark (0.2 eV and 25%, with differences under 50% off and 85% right in sign). RPBE met it. Trends between faces are barely tested. No measured case had a halogen, a precursor or a large ligand, or was on Mo or a silicide.", "Against 9 binding energies of H, O and small molecules on Ru, Rh and Ir, derived from measurements, the mean absolute error was 0.33 eV (29% of the mean size) in rev-vdW-DF2, 0.49 (43%) in r²SCAN+rVV10, 0.33 (29%) in optB88-vdW and 0.29 (25%) in RPBE. In rev-vdW-DF2, all of them were too strong. RPBE's error is mostly that of NH₃ and two alkanes, which it binds too weakly or not at all. In rev-vdW-DF2, 7 differences between them of over 0.2 eV (0.61 on average) were 25% off, and 100% had the right sign. So rev-vdW-DF2 missed our pass mark (0.2 eV and 25%, with differences under 50% off and 85% right in sign). Trends between faces are barely tested. No measured case had a halogen, a precursor or a large ligand, or was on Mo or a compound."], "this_network": {"fragments": 83, "steps": {"with a saddle": 123, "with no saddle on their lowest proposed path": 1, "with an estimated top": 3}, "layers": 12}, "how_steps_are_given": "Each functional's list is the reaction energy and the barrier (electronic, in eV), and log10 of the rate constant per second at 200, 300 and 400 °C. All are for the bare face, and count from reactants that lie apart, so crowding changes them. A rate is the constant times each reactant's coverage, and a landing's is for one site at its dose's pressure. The bonds and the prefactor are rev-vdW-DF2's, and the prefactor goes with the electronic barrier at 300 °C. The lists of fastest steps rank only scissions, chosen transfers and desorption, and not additions or most other reverse steps, which may be faster.", "cycle": {"simulation": "rev-vdW-DF2's at 400 °C", "outcome": "no growth of Mo, with solid C favoured", "route": "A closed route for one unit of film, which doesn't run at any useful rate. It's pieced together from the commonest steps in any of that simulation's cycles, with a preference for taking up a co-reactant and for ordinary by-products.", "net": {"reaction": "Mo(N(CH3)2)4(g) + 3 (CH3)3CNH2(g) → Mo(s) + 3 CH3C(CH2)CH3(g) + HN(CH3)2(g) + 6 HCN(g) + 10 H2(g)", "electronic energy, and free energy at 200, 300 and 400 °C with each gas at 1 bar, in eV": {"rev-vdW-DF2": [14.03, 0.58, -1.67, -3.94], "r²SCAN+rVV10": [15.7, 2.25, 0.0, -2.27], "optB88-vdW": [13.63, 0.17, -2.07, -4.34], "RPBE": [11.51, -1.94, -4.19, -6.46]}, "agreement": "The functionals disagree on the sign at 300 °C, where they differ by up to 4.19 eV, or 211% of its mean size.", "by_other_methods": {"about": "Enthalpy at 298 K, partly from measurement. The gases and the solid's free atoms are in each method, in Gaussians, with rev-vdW-DF2's vibrations. The atoms condense by their elements' measured enthalpies of sublimation (CRC Handbook, 2000), and a compound forms from its elements in rev-vdW-DF2. It has no spin–orbit coupling, whose lowering of a heavy atom would put deposition further downhill. No rate or simulation uses it. Against the tabulated enthalpies of 12 reductions of gaseous halides and oxides by H₂, the mean absolute error was 0.46 eV (20% of the mean size) in ωB97M-V, 0.55 (23%) in ωB97M(2) and 0.35 (15%) in CCSD(T). So ωB97M-V missed our pass mark (0.5 eV and 15%). On the 26 reactions by which the slabs' methods were checked, the mean absolute error was 0.72 eV (21% of the mean size) in ωB97M-V, 0.85 (25%) in ωB97M(2) and 0.32 (9.4%) in CCSD(T). On the 3 that burn ligands, the mean absolute error was 1.68 eV (2.7% of the mean size) in ωB97M-V, 1.68 (2.7%) in ωB97M(2) and 0.32 (2.1%) in CCSD(T) (on the 1 that gave a value). No scored case had Rh or Ir.", "enthalpy_at_25_°C_eV": {"CCSD(T)": 9.94, "ωB97M-V": 10.64, "ωB97M(2)": 10.62}}}, "doses": [{"dose": "Mo(N(CH3)2)4", "sum": "Mo(N(CH3)2)4(g) + 3 N* → Mo(s) + HN(CH3)2(g) + 6 HCN(g) + 11/2 H2(g)", "steps": [{"step": "Mo(N(CH3)2)4(g) → Mo(N(CH3)2)4*", "rev-vdW-DF2": [-4.01, 0.0, 3.7, 3.6, 3.6], "r²SCAN+rVV10": [-4.4, 0.0, 3.7, 3.6, 3.6], "optB88-vdW": [-3.98, 0.0, 3.7, 3.6, 3.6], "RPBE": [-0.48, 0.0, -0.5, -1.3, -1.8]}, {"step": "Mo(N(CH3)2)4* → Mo(N(CH3)2)3* + N(CH3)2*", "rev-vdW-DF2": [-1.55, 0.05, 12.4, 12.5, 12.6], "r²SCAN+rVV10": [-1.57, 0.05, 12.4, 12.5, 12.5], "optB88-vdW": [-1.57, 0.04, 12.5, 12.6, 12.6], "RPBE": [-2.1, 0.0, 13.0, 13.1, 13.1], "bonds_at_the_saddle": "Mo–N 2.77 Å", "log10_prefactor": 12.9}, {"step": "Mo(N(CH3)2)3* → Mo(N(CH3)2)2* + N(CH3)2*", "rev-vdW-DF2": [-0.82, 0.54, 7.4, 8.4, 9.0], "r²SCAN+rVV10": [-0.87, 0.54, 7.3, 8.3, 9.0], "optB88-vdW": [-0.78, 0.54, 7.3, 8.3, 9.0], "RPBE": [-0.64, 0.5, 7.8, 8.7, 9.3], "bonds_at_the_saddle": "Mo–N 2.90 Å", "log10_prefactor": 13.1}, {"step": "Mo(N(CH3)2)2* → Mo(CH3NCH2)(N(CH3)2)* + H*", "rev-vdW-DF2": [-0.77, 0.82, 5.5, 6.7, 7.5], "r²SCAN+rVV10": [-0.88, 0.84, 5.3, 6.5, 7.4], "optB88-vdW": [-0.64, 0.95, 4.1, 5.6, 6.6], "RPBE": [-0.55, 1.03, 3.3, 4.9, 6.0], "bonds_at_the_saddle": "C–H 1.37 Å", "log10_prefactor": 13.9}, {"step": "Mo(CH3NCH2)(N(CH3)2)* → Mo(N(CH3)2)* + CH3NCH2*", "rev-vdW-DF2": [0.54, 0.98, 2.6, 4.5, 5.8], "r²SCAN+rVV10": [0.56, 1.04, 2.1, 4.0, 5.3], "optB88-vdW": [0.53, 0.95, 2.9, 4.7, 6.0], "RPBE": [0.47, 0.94, 3.2, 4.9, 6.1], "bonds_at_the_saddle": "Mo–N 2.92 Å", "log10_prefactor": 13.1}, {"step": "N(CH3)2* → CH3NCH2* + H*", "times": "2", "rev-vdW-DF2": [-0.8, 0.67, 7.1, 8.1, 8.8], "r²SCAN+rVV10": [-0.91, 0.65, 7.3, 8.3, 8.9], "optB88-vdW": [-0.7, 0.78, 5.9, 7.1, 8.0], "RPBE": [-0.68, 0.76, 6.1, 7.3, 8.1], "bonds_at_the_saddle": "C–H 1.40 Å", "log10_prefactor": 14.0}, {"step": "CH3NCH2* → CH3NCH* + H*", "times": "3", "rev-vdW-DF2": [-0.65, 0.35, 10.7, 11.2, 11.5], "r²SCAN+rVV10": [-0.75, 0.35, 10.7, 11.2, 11.5], "optB88-vdW": [-0.62, 0.38, 10.4, 10.9, 11.3], "RPBE": [-0.59, 0.38, 10.4, 10.9, 11.3], "bonds_at_the_saddle": "C–H 1.55 Å", "log10_prefactor": 14.3}, {"step": "CH3NCH* → CH3N* + CH*", "times": "3", "rev-vdW-DF2": [-1.0, 0.79, 5.2, 6.6, 7.6], "r²SCAN+rVV10": [-1.09, 0.85, 4.6, 6.1, 7.2], "optB88-vdW": [-1.04, 0.75, 5.6, 7.0, 7.9], "RPBE": [-1.05, 0.79, 5.2, 6.6, 7.6], "bonds_at_the_saddle": "C–N 1.96 Å", "log10_prefactor": 13.5}, {"step": "CH3N* → CH2N* + H*", "times": "3", "rev-vdW-DF2": [-0.17, 0.48, 8.4, 9.0, 9.5], "r²SCAN+rVV10": [-0.22, 0.47, 8.4, 9.0, 9.5], "optB88-vdW": [-0.12, 0.54, 7.6, 8.4, 9.0], "RPBE": [-0.05, 0.58, 7.2, 8.1, 8.7], "bonds_at_the_saddle": "C–H 1.56 Å", "log10_prefactor": 13.2}, {"step": "CH2N* → HCN* + H*", "times": "3", "rev-vdW-DF2": [-0.71, 0.38, 10.4, 10.9, 11.2], "r²SCAN+rVV10": [-0.86, 0.31, 11.2, 11.5, 11.8], "optB88-vdW": [-0.62, 0.48, 9.3, 10.0, 10.5], "RPBE": [-0.59, 0.49, 9.3, 9.9, 10.4], "bonds_at_the_saddle": "C–H 1.35 Å", "log10_prefactor": 14.2}, {"step": "CH* → C* + H*", "times": "3", "rev-vdW-DF2": [-0.01, 1.11, 2.3, 4.2, 5.5], "r²SCAN+rVV10": [-0.03, 1.18, 1.5, 3.5, 4.9], "optB88-vdW": [0.04, 1.17, 1.6, 3.6, 5.0], "RPBE": [0.16, 1.24, 0.9, 3.0, 4.5], "bonds_at_the_saddle": "C–H 1.53 Å", "log10_prefactor": 13.9}, {"step": "Mo(N(CH3)2)* + H* → Mo* + HN(CH3)2*", "note": "Its top is the highest of several saddles.", "rev-vdW-DF2": [0.62, 1.25, 0.4, 2.7, 4.4], "r²SCAN+rVV10": [0.67, 1.32, -0.4, 2.1, 3.8], "optB88-vdW": [0.6, 1.29, 0.0, 2.4, 4.1], "RPBE": [0.41, 1.19, 1.0, 3.2, 4.8], "bonds_at_the_saddle": "Mo–N 2.22 Å, N–H 1.40 Å", "log10_prefactor": 13.7}, {"step": "HN(CH3)2* → HN(CH3)2(g)", "rev-vdW-DF2": [1.31, 1.31, 3.7, 6.0, 7.5], "r²SCAN+rVV10": [1.44, 1.44, 2.3, 4.8, 6.5], "optB88-vdW": [1.35, 1.35, 3.3, 5.6, 7.2], "RPBE": [0.48, 0.48, 12.6, 13.1, 13.1], "log10_prefactor": 17.5}, {"step": "C* + N* → CN*", "times": "3", "rev-vdW-DF2": [0.51, 1.96, -7.7, -4.1, -1.5], "r²SCAN+rVV10": [0.58, 2.09, -9.1, -5.2, -2.5], "optB88-vdW": [0.52, 1.95, -7.5, -4.0, -1.4], "RPBE": [0.43, 1.84, -6.4, -3.0, -0.6], "bonds_at_the_saddle": "C–N 1.88 Å", "log10_prefactor": 13.2}, {"step": "CN* + H* → HCN*", "times": "3", "rev-vdW-DF2": [0.12, 1.24, 0.5, 2.8, 4.4], "r²SCAN+rVV10": [0.18, 1.32, -0.4, 2.1, 3.8], "optB88-vdW": [0.11, 1.25, 0.4, 2.7, 4.3], "RPBE": [0.08, 1.24, 0.5, 2.8, 4.4], "bonds_at_the_saddle": "C–H 1.65 Å", "log10_prefactor": 13.7}, {"step": "HCN* → HCN(g)", "times": "6", "rev-vdW-DF2": [3.36, 3.36, -18.3, -12.1, -7.8], "r²SCAN+rVV10": [3.65, 3.65, -21.4, -14.7, -10.0], "optB88-vdW": [3.23, 3.23, -16.9, -11.0, -6.8], "RPBE": [2.58, 2.58, -9.9, -5.2, -1.9], "log10_prefactor": 17.4}, {"step": "2 H* → H2*, with no saddle by assumption", "times": "11/2", "note": "Many starts of H2* fell apart as they relaxed on the learned potential PET-MAD, so the simulation lets it split and rejoin with no saddle, beside any path that has one. DFT didn't test that.", "reaction_energy_eV": {"rev-vdW-DF2": 1.01, "r²SCAN+rVV10": 1.13, "optB88-vdW": 0.99, "RPBE": 0.95}}, {"step": "H2* → H2(g)", "times": "11/2", "rev-vdW-DF2": [0.4, 0.4, 10.5, 11.1, 11.6], "r²SCAN+rVV10": [0.49, 0.49, 9.5, 10.3, 10.9], "optB88-vdW": [0.35, 0.35, 11.0, 11.6, 11.9], "RPBE": [0.21, 0.21, 12.6, 12.8, 13.0], "log10_prefactor": 14.7}, {"step": "Mo* → Mo(s)", "reaction_energy_eV": {"rev-vdW-DF2": -1.12, "r²SCAN+rVV10": -1.18, "optB88-vdW": -1.03, "RPBE": -0.99}}]}, {"dose": "(CH3)3CNH2", "sum": "3 (CH3)3CNH2(g) → 3 CH3C(CH2)CH3(g) + 9/2 H2(g) + 3 N*", "steps": [{"step": "(CH3)3CNH2(g) → (CH3)3CNH2*", "times": "3", "rev-vdW-DF2": [-1.34, 0.0, 5.0, 4.9, 4.9], "r²SCAN+rVV10": [-1.49, 0.0, 5.0, 4.9, 4.9], "optB88-vdW": [-1.4, 0.0, 5.0, 4.9, 4.9], "RPBE": [-0.36, 0.0, 4.2, 3.8, 3.5]}, {"step": "(CH3)3CNH2* → (CH3)3CNH* + H*", "times": "3", "rev-vdW-DF2": [-0.88, 0.67, 7.3, 8.3, 8.9], "r²SCAN+rVV10": [-0.97, 0.68, 7.2, 8.2, 8.9], "optB88-vdW": [-0.83, 0.75, 6.5, 7.6, 8.4], "RPBE": [-0.57, 0.92, 4.7, 6.1, 7.1], "bonds_at_the_saddle": "N–H 1.34 Å", "log10_prefactor": 14.2}, {"step": "(CH3)3CNH* → (CH3)3CN* + H*", "times": "3", "rev-vdW-DF2": [-1.12, 0.32, 11.5, 11.9, 12.1], "r²SCAN+rVV10": [-1.22, 0.32, 11.5, 11.9, 12.1], "optB88-vdW": [-1.13, 0.36, 11.1, 11.5, 11.8], "RPBE": [-1.04, 0.35, 11.2, 11.6, 11.9], "bonds_at_the_saddle": "N–H 1.27 Å", "log10_prefactor": 14.6}, {"step": "(CH3)3CN* → CH3C(CH2)(CH3)N* + H*", "times": "3", "rev-vdW-DF2": [-0.26, 0.86, 5.0, 6.4, 7.3], "r²SCAN+rVV10": [-0.32, 0.9, 4.6, 6.0, 7.0], "optB88-vdW": [-0.15, 0.95, 4.1, 5.6, 6.7], "RPBE": [-0.01, 1.01, 3.5, 5.1, 6.2], "bonds_at_the_saddle": "C–H 1.56 Å", "log10_prefactor": 14.0}, {"step": "CH3C(CH2)(CH3)N* → CH3C(CH2)CH3* + N*", "times": "3", "rev-vdW-DF2": [-0.36, 0.66, 6.8, 8.0, 8.8], "r²SCAN+rVV10": [-0.44, 0.67, 6.7, 7.9, 8.7], "optB88-vdW": [-0.36, 0.67, 6.8, 7.9, 8.8], "RPBE": [-0.37, 0.68, 6.7, 7.8, 8.7], "bonds_at_the_saddle": "C–N 2.00 Å", "log10_prefactor": 13.8}, {"step": "CH3C(CH2)CH3* → CH3C(CH2)CH3(g)", "times": "3", "rev-vdW-DF2": [1.6, 1.6, 0.5, 3.5, 5.5], "r²SCAN+rVV10": [1.81, 1.81, -1.8, 1.6, 3.9], "optB88-vdW": [1.51, 1.51, 1.4, 4.2, 6.2], "RPBE": [0.38, 0.38, 13.0, 13.1, 13.1], "log10_prefactor": 17.5}, {"step": "2 H* → H2*, with no saddle by assumption", "times": "9/2", "values": "as above"}, {"step": "H2* → H2(g)", "times": "9/2", "values": "as above"}]}]}, "competing_reactions": {"fastest_steps_of_each_reactant_and_ligand": {"Mo(N(CH3)2)4*": [{"step": "Mo(N(CH3)2)4* → Mo(N(CH3)2)3* + N(CH3)2*", "values": "as above"}, {"step": "Mo(N(CH3)2)4* → Mo(CH3NCH2)(N(CH3)2)3* + H*", "rev-vdW-DF2": [-1.2, 0.39, 10.0, 10.6, 10.9], "r²SCAN+rVV10": [-1.3, 0.44, 9.6, 10.2, 10.6], "optB88-vdW": [-1.07, 0.45, 9.4, 10.0, 10.5], "RPBE": [-1.12, 0.21, 11.9, 12.1, 12.3], "bonds_at_the_saddle": "C–H 1.51 Å", "log10_prefactor": 14.0}, {"step": "Mo(N(CH3)2)4* + H* → Mo(N(CH3)2)3* + HN(CH3)2*", "rev-vdW-DF2": [-0.8, 1.39, -1.6, 1.0, 2.8], "r²SCAN+rVV10": [-0.75, 1.47, -2.4, 0.3, 2.2], "optB88-vdW": [-0.86, 1.42, -2.0, 0.6, 2.5], "RPBE": [-1.62, 1.33, -1.0, 1.5, 3.2], "bonds_at_the_saddle": "Mo–N 2.28 Å, N–H 1.35 Å", "log10_prefactor": 13.2}, {"step": "Mo(N(CH3)2)4* → Mo(N(CH3)2)4(g)", "rev-vdW-DF2": [4.01, 4.01, -20.4, -13.1, -7.9], "r²SCAN+rVV10": [4.4, 4.4, -24.6, -16.5, -10.9], "optB88-vdW": [3.98, 3.98, -20.1, -12.8, -7.7], "RPBE": [0.48, 0.48, 13.0, 13.1, 13.1], "log10_prefactor": 22.2}], "(CH3)3CNH2*": [{"step": "(CH3)3CNH2* → (CH3)3CNH* + H*", "values": "as above"}, {"step": "(CH3)3CNH2* → CH3C(CH2)(CH3)NH2* + H*", "rev-vdW-DF2": [-0.56, 0.64, 6.9, 7.8, 8.5], "r²SCAN+rVV10": [-0.65, 0.66, 6.7, 7.7, 8.3], "optB88-vdW": [-0.47, 0.72, 6.0, 7.1, 7.9], "RPBE": [-0.25, 0.87, 4.5, 5.8, 6.8], "bonds_at_the_saddle": "C–H 1.54 Å", "log10_prefactor": 13.4}, {"step": "(CH3)3CNH2* → (CH3)3CNH2(g)", "rev-vdW-DF2": [1.34, 1.34, 3.3, 5.6, 7.2], "r²SCAN+rVV10": [1.49, 1.49, 1.7, 4.3, 6.1], "optB88-vdW": [1.4, 1.4, 2.7, 5.1, 6.8], "RPBE": [0.36, 0.36, 13.0, 13.1, 13.1], "log10_prefactor": 17.4}], "N(CH3)2*": [{"step": "N(CH3)2* → CH3NCH2* + H*", "values": "as above"}]}, "the_precursor_alone": {"about": "One dose and purge of the precursor on the clean face at 400 °C, in rev-vdW-DF2's simulation.", "gases_given_off_less_taken_up_per_nm2": {"H2(g)": 12, "Mo(N(CH3)2)4(g)": -1.0, "N2(g)": 0.11}, "left_on_each_nm2": {"N*": 3.9, "C2*": 3.8, "C*": 0.65}, "one_of_its_routes": "Mo(N(CH3)2)4(g) → Mo(s) + 12 H2(g) + 4 C2* + 4 N*", "steps": [{"step": "Mo(N(CH3)2)4(g) → Mo(N(CH3)2)4*", "values": "as above"}, {"step": "Mo(N(CH3)2)4* → Mo(N(CH3)2)3* + N(CH3)2*", "values": "as above"}, {"step": "Mo(N(CH3)2)3* → Mo(N(CH3)2)2* + N(CH3)2*", "values": "as above"}, {"step": "Mo(N(CH3)2)2* → Mo(CH3NCH2)(N(CH3)2)* + H*", "values": "as above"}, {"step": "Mo(CH3NCH2)(N(CH3)2)* → Mo(N(CH3)2)* + CH3NCH2*", "values": "as above"}, {"step": "Mo(N(CH3)2)* → Mo* + N(CH3)2*", "rev-vdW-DF2": [-0.13, 0.48, 7.9, 8.7, 9.4], "r²SCAN+rVV10": [-0.15, 0.46, 8.1, 9.0, 9.5], "optB88-vdW": [-0.12, 0.48, 7.9, 8.7, 9.3], "RPBE": [-0.07, 0.55, 7.1, 8.1, 8.8], "bonds_at_the_saddle": "Mo–N 2.54 Å", "log10_prefactor": 13.0}, {"step": "N(CH3)2* → CH3NCH2* + H*", "times": "3", "values": "as above"}, {"step": "CH3NCH2* → CH3NCH* + H*", "times": "4", "values": "as above"}, {"step": "CH3NCH* → CH3N* + CH*", "times": "4", "values": "as above"}, {"step": "CH3N* → CH2N* + H*", "times": "4", "values": "as above"}, {"step": "CH2N* → HCN* + H*", "times": "4", "values": "as above"}, {"step": "HCN* → CN* + H*", "times": "4", "rev-vdW-DF2": [-0.12, 1.12, 2.9, 4.8, 6.1], "r²SCAN+rVV10": [-0.18, 1.14, 2.7, 4.6, 5.9], "optB88-vdW": [-0.11, 1.14, 2.7, 4.6, 5.9], "RPBE": [-0.08, 1.16, 2.5, 4.4, 5.8], "bonds_at_the_saddle": "C–H 1.65 Å", "log10_prefactor": 14.6}, {"step": "CN* → C* + N*", "times": "4", "rev-vdW-DF2": [-0.51, 1.45, -1.8, 0.8, 2.7], "r²SCAN+rVV10": [-0.58, 1.51, -2.5, 0.3, 2.2], "optB88-vdW": [-0.52, 1.43, -1.6, 1.0, 2.8], "RPBE": [-0.43, 1.41, -1.4, 1.2, 3.0], "bonds_at_the_saddle": "C–N 1.88 Å", "log10_prefactor": 13.6}, {"step": "CH* → C* + H*", "times": "4", "values": "as above"}, {"step": "2 C* → C2*", "times": "4", "rev-vdW-DF2": [-0.13, 1.65, -4.3, -1.3, 0.9], "r²SCAN+rVV10": [-0.1, 1.72, -5.0, -1.9, 0.4], "optB88-vdW": [-0.21, 1.57, -3.5, -0.6, 1.4], "RPBE": [-0.35, 1.39, -1.5, 1.1, 2.8], "bonds_at_the_saddle": "C–C 2.06 Å", "log10_prefactor": 13.2}, {"step": "2 H* → H2*, with no saddle by assumption", "times": "12", "values": "as above"}, {"step": "H2* → H2(g)", "times": "12", "values": "as above"}, {"step": "Mo* → Mo(s)", "values": "as above"}]}, "by_thermodynamics": {"about": "Each reactant's most favourable overall reaction by itself or with the film, whatever its rate, among the calculated solids and this network's gases, by rev-vdW-DF2's free energy at 300 °C.", "Mo(N(CH3)2)4": {"reaction": "23 Mo(s) + Mo(N(CH3)2)4(g) → 8 Mo2C(s) + 4 Mo2N(s) + 12 H2(g)", "electronic energy, and free energy at 200, 300 and 400 °C with each gas at 1 bar, in eV": {"rev-vdW-DF2": [-6.61, -15.47, -16.73, -18.03], "r²SCAN+rVV10": [-4.98, -13.84, -15.09, -16.4], "optB88-vdW": [-6.14, -14.99, -16.25, -17.55], "RPBE": [-2.38, -11.24, -12.49, -13.79]}, "agreement": "The functionals agree on the sign at 300 °C, where they differ by up to 4.24 eV, or 28% of its mean size."}, "(CH3)3CNH2": {"reaction": "10 Mo(s) + (CH3)3CNH2(g) → 4 Mo2C(s) + Mo2N(s) + 11/2 H2(g)", "electronic energy, and free energy at 200, 300 and 400 °C with each gas at 1 bar, in eV": {"rev-vdW-DF2": [-1.01, -4.74, -5.25, -5.78], "r²SCAN+rVV10": [-0.18, -3.91, -4.42, -4.95], "optB88-vdW": [-0.9, -4.63, -5.13, -5.66], "RPBE": [0.59, -3.14, -3.65, -4.18]}, "agreement": "The functionals agree on the sign at 300 °C, where they differ by up to 1.60 eV, or 35% of its mean size."}}, "decomposition_in_the_gas": {"method": "Single points in Gaussian bases in our DFT code, on PBE0-D3(BJ) structures, for the single steps that a search with the learned potential OrbMol-v2 found likeliest. Saddles have transition-state theory's rates, and bonds that break without one a ceiling, from rejoining at every collision. The rates are for 10 Pa of the vapour in 100 Pa of N2, and are forward ones alone, so less is lost where the products rejoin. Surfaces, chains and routes of several steps aren't counted, and can be far faster. Against 5 measured rates of silanes' and aluminium alkyls' eliminations at high pressure, the rates were off by a mean factor of 18.1 in ωB97M-V, 19.8 in PBE0-D3(BJ) and 86.0 in r²SCAN-D4. As free-energy barriers, in ωB97M-V, 8 differences between them of over 0.2 eV (0.68 on average) were 29% off, and 100% had the right sign. So ωB97M-V missed our pass mark (tenfold, with differences under 50% off and 85% right in sign). No transition metal's rate was checked, nor the slowing at low pressure. These rates aren't in the simulation.", "Mo(N(CH3)2)4": {"fastest_at_400_°C": "Mo(N(CH3)2)4 → Mo(N(CH3)2)3(CH3N) + CH3", "log10 of a ceiling on the calculated channels' forward rate per second at 200, 300 and 400 °C": {"ωB97M-V": [-1.0, 2.5, 5.1], "PBE0-D3(BJ)": [0.7, 4.1, 6.2], "r²SCAN-D4": [4.8, 6.6, 6.8], "ωB97M(2)": [0.7, 4.1, 6.2]}}, "(CH3)3CNH2": {"fastest_at_400_°C": "(CH3)3CNH2 → CH3C(CH3)NH2 + CH3", "log10 of a ceiling on the calculated channels' forward rate per second at 200, 300 and 400 °C": {"ωB97M-V": [-17.9, -11.6, -7.0], "PBE0-D3(BJ)": [-16.1, -9.9, -5.6], "r²SCAN-D4": [-13.8, -7.9, -3.9], "ωB97M(2)": [-18.6, -12.3, -7.6], "CCSD(T)": [-18.3, -11.8, -7.1]}}}}, "simulated_growth": {"about": "Simulated every 25 °C. Growth is the metal's atoms a nm² in the last cycle, and counts from 0.15. It's unlimited, as in chemical vapour deposition, if it's over 30 or if a dose of the precursor by itself still deposits over a quarter as much after 200 to 1,900 s of it, on the shared steps, which lack any traps or routes that this cycle's add. That deposit may then still be changing, by tenfold or more. What one reactant deposits otherwise is named at about that share, and etching is a net loss of the metal. Such rates assume an endless supply of gas. Self-limited growth needn't be saturated, since the cycle may clear the residues that stop a reactant by itself. A window is where growth is self-limited, the metal's share of the deposit is within 9 at.% of the film's, the precursor doesn't go on depositing with its residues, and no foreign solid is named. One is named only if it's favoured at the end of every dose (in unlimited growth, of the precursor's), among the elements and the incomplete set of compounds, nearly all binary, that were calculated. The face also has to hold over one atom a nm² of each of its foreign elements, even if only in whole ligands, so a solid may be favoured within a window too. Of several, the one that gains most for each of its atoms is named, though another may be more stable. All four functionals put every checked deposition from a halide, a carbonyl or RuO4 too far uphill, by about half of its enthalpy's mean size, so a lack of growth, or etching, may be false even where they agree.", "doubt": "The precursor's carbon has no sink in the model's main runs, so any that stays shuts the face, and limits the growth by assumption. A lack of deposition by the precursor alone, or a window's upper end, is therefore no sign that it's stable. In the other limit, if its carbon can also become graphite with no barrier, which may be too easy, the precursor alone first goes on depositing at 525 °C in rev-vdW-DF2. Only bare C atoms and chains become graphite, so any other fragments can jam the face, and delay that by over 100 K. Near or below the simulated amounts of C*, DFT's layers rebuild the face or react, so their saturation is unsure, and a real face may go on reacting.", "rev-vdW-DF2": {"outcomes": {"50 to 650 °C": "no growth of Mo, with solid C favoured"}, "°C": [100, 150, 200, 250, 300, 350, 400], "Mo in a cycle": [0, 0, 0, 0, 0, 0, 0], "Mo from the precursor alone, with no sink for its carbon": [0, 0, 0, 0, 0, 0, 0], "Mo from the precursor alone, if its residues can form solids, and its carbon graphite, with no barrier": [0.0064, 0, 0, 0, 0, 0, 0], "C left in broken ligands by its first dose": [9.6, 9.5, 8.9, 8.9, 8.8, 8.6, 8.3], "at_400_°C_where_the_cycles_give_no_growth": {"left_on_each_nm2": {"N*": 7.0, "C2*": 6.5, "C*": 0.97}, "most_limiting_step": "The face is still slowly filling with C and N, of which the doses remove less than they bring."}}, "r²SCAN+rVV10": {"outcomes": {"50 °C": "no growth of Mo, with solid MoC favoured", "75 to 650 °C": "no growth of Mo, with solid C favoured"}, "°C": [100, 150, 200, 250, 300, 350, 400], "Mo in a cycle": [0, 0, 0, 0, 0, 0, 0], "Mo from the precursor alone, with no sink for its carbon": [0, 0, 0, 0, 0, 0, 0], "Mo from the precursor alone, if its residues can form solids, and its carbon graphite, with no barrier": [0, 0, 0, 0, 0, 0, 0], "C left in broken ligands by its first dose": [8.2, 11, 9.1, 8.9, 8.9, 8.8, 8.7], "at_400_°C_where_the_cycles_give_no_growth": {"left_on_each_nm2": {"N*": 7.1, "C2*": 6.8, "C*": 0.46}, "most_limiting_step": "The face is still slowly filling with C and N, of which the doses remove less than they bring."}}, "optB88-vdW": {"outcomes": {"50 to 650 °C": "no growth of Mo, with solid C favoured"}, "°C": [100, 150, 200, 250, 300, 350, 400], "Mo in a cycle": [0, 0, 0, 0, 0, 0, 0], "Mo from the precursor alone, with no sink for its carbon": [0, 0, 0, 0, 0, 0, 0], "Mo from the precursor alone, if its residues can form solids, and its carbon graphite, with no barrier": [0.027, 0, 0, 0, 0, 0, 0], "C left in broken ligands by its first dose": [10, 9.2, 8.9, 8.9, 8.8, 8.6, 8.1], "at_400_°C_where_the_cycles_give_no_growth": {"left_on_each_nm2": {"N*": 7.0, "C2*": 6.4, "C*": 1.2}, "most_limiting_step": "The face is still slowly filling with C and N, of which the doses remove less than they bring."}}, "RPBE": {"outcomes": {"50 to 650 °C": "no growth of Mo, with solid Mo2C favoured"}, "°C": [100, 150, 200, 250, 300, 350, 400], "Mo in a cycle": [0, 0, 0, 0, 0, 0, 0], "Mo from the precursor alone, with no sink for its carbon": [0, 0, 0, 0, 0, 0, 0], "Mo from the precursor alone, if its residues can form solids, and its carbon graphite, with no barrier": [0, 0, 0, 0, 0, 0, 0], "C left in broken ligands by its first dose": [2.9, 2.5, 2.5, 2.6, 2.0, 1.5, 1.1], "at_400_°C_where_the_cycles_give_no_growth": {"left_on_each_nm2": {"C2*": 3.5, "N*": 2.5, "C*": 0.29}, "most_limiting_step": "The face is still slowly filling with C and N, of which the doses remove less than they bring."}}, "rev-vdW-DF2, if every adsorbate crowds every other": {"50 °C": "no growth of Mo, with solid MoC favoured", "75 to 375 °C": "no growth of Mo, with solid C favoured", "400 to 550 °C": "no growth of Mo, with solid MoC favoured", "575 to 650 °C": "no growth of Mo, with solid C favoured"}}, "one_simulated_cycle": {"about": "Cycle 100 of rev-vdW-DF2's simulation at 400 °C, on each nm². Only the largest amounts are given.", "doses": [{"dose": "Mo(N(CH3)2)4", "gases_given_off_less_taken_up": {}, "left_after_its_purge": {"N*": 7.0, "C2*": 6.5, "C*": 0.97}}, {"dose": "(CH3)3CNH2", "gases_given_off_less_taken_up": {}, "left_after_its_purge": {"N*": 7.0, "C2*": 6.5, "C*": 0.97}}]}, "simulated_window_up_to_400_°C": {"rev-vdW-DF2": "none", "r²SCAN+rVV10": "none", "optB88-vdW": "none", "RPBE": "none", "agreement": "No functional has one.", "rev-vdW-DF2, if every adsorbate crowds every other": "none"}}